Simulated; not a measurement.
{"fragment": "N(CH3)2", "formula": "C2H6N", "face": "RuAl(100)", "about": "Part of a network of reactions for the thermal atomic layer deposition of RuAl on itself. The slab was cut from the crystal at rev-vdW-DF2's lattice (a = 2.993 Å), and is 8.8 Å thick, with its lowest 57% of atoms held and Al outermost. In rev-vdW-DF2 it had the lowest surface energy of 8 endings of 5 low-index faces that aren't polar, each in its smallest cell, at chemical potentials midway between those of the film's equilibria with its two neighbouring solids. In rev-vdW-DF2's tests of this slab with Cl, CO and an adatom, a finer k-mesh than the energies' moved an energy of adsorption by up to 0.02 eV (0.9%), a wider cell (where the site was the same) by 0.02 eV (0.9%), and more held layers by 0.02 eV (1.2%), where the percentages are of those energies' mean size.", "method": "Plane-wave PAW DFT. rev-vdW-DF2 made the structures and vibrations, from starts that learned potentials proposed, and r²SCAN+rVV10, optB88-vdW and RPBE are single points on those structures. optB88-vdW is close kin to rev-vdW-DF2, so their agreement shows little, and RPBE has no dispersion, so it binds large fragments too weakly. A star marks what is adsorbed. Each fragment is alone in its cell on a clean face, where a film that grows is crowded and rough. Energies are electronic, with no zero-point energy unless they say so. The slab is Al48Ru36, with its lowest 48 atoms held, in a cell of 1.07 nm² by 25 Å, with a dipole correction. Its k-mesh is 2×2 shifted for structures and 3×3 for energies, which are extrapolated from a Gaussian smearing of 0.2 eV. Each energy had a search for lower electronic states. rev-vdW-DF2's also tested for a magnet, and the other methods have spin only where it found one. Free molecules and solids were relaxed in rev-vdW-DF2 too, in cells and meshes of their own, and each method has one cutoff for them and the slab. Atoms count as bonded within 1.22 times the sum of their covalent radii plus 0.1 Å, and hollows of different stacking aren't told apart. Wavenumbers are with the slab held still, so by the reduced mass the stretch of a bond to one of its atoms is too low, by up to about half where that atom is much the lighter.", "search": "The learned potential PET-MAD relaxed 112 starts, which were made by docking it at random sites. It then tried 64 changes to the lowest. Another learned potential relaxed 144 more starts. DFT relaxed 4 of the proposed structures.", "known_errors": ["Against 9 binding energies of H, O and small molecules on Ru, Rh and Ir, derived from measurements, the mean absolute error was 0.33 eV (29% of the mean size) in rev-vdW-DF2, 0.49 (43%) in r²SCAN+rVV10, 0.33 (29%) in optB88-vdW and 0.29 (25%) in RPBE. In rev-vdW-DF2, all of them were too strong. RPBE's error is mostly that of NH₃ and two alkanes, which it binds too weakly or not at all. In rev-vdW-DF2, 7 differences between them of over 0.2 eV (0.61 on average) were 25% off, and 100% had the right sign. So rev-vdW-DF2 missed our pass mark (0.2 eV and 25%, with differences under 50% off and 85% right in sign). Trends between faces are barely tested. No measured case had a halogen, a precursor or a large ligand, or was on Mo or a compound.", "A random 75 early fragments were searched again, about three times as hard and from another seed. In rev-vdW-DF2 that found a state over 0.1 eV lower (3% of a mean formation energy) in 6 of them, by at most 0.8 eV. The larger ones among them had had about 50 to 65 starts on PET-MAD, where later ones have 112."], "formation_energy_eV": {"reaction": "2 CH4(g) + NH3(g) → N(CH3)2* + 2.5 H2(g)", "rev-vdW-DF2": 0.83, "r²SCAN+rVV10": 1.15, "optB88-vdW": 0.73, "RPBE": 1.8, "range": "1.07 eV, 95% of their mean size (0.42 eV without RPBE)", "signs": "agree"}, "in_rev-vdW-DF2": {"bonded": "N to 2 Al", "bonds_to_the_slab_Å": {"N5–Al(s)": [2.1, 2.1]}, "own_bonds_Å": {"C1–H2": 1.1, "C1–H3": 1.11, "C1–H4": 1.11, "C1–N5": 1.47, "N5–C6": 1.47, "C6–H7": 1.1, "C6–H8": 1.11, "C6–H9": 1.11}, "bader_charge_e": -0.92, "bader_charges_e": {"C1": 0.3, "H2": -0.04, "H3": -0.01, "H4": -0.01, "N5": -1.42, "C6": 0.3, "H7": -0.04, "H8": -0.01, "H9": -0.01}, "work_function_eV": {"clean": 3.36, "with_it": 3.17}, "largest_move_of_a_slab_atom_Å": 0.23, "wavenumbers_cm-1": "95 125 141 239 248 252 283 367 477 881 1005 1073 1086 1131 1174 1366 1392 1418 1430 1436 1446 2872 2876 2925 2931 2936 2937", "poses_and_their_eV_above_it_on_the_structures_mesh": [["N to 2 Al", 0.0], ["N to 1 Al", 0.17]], "structure_Å": "C1 0.00 0.00 2.68; H2 0.51 0.78 2.09; H3 0.75 -0.49 3.33; H4 -0.74 0.50 3.33; N5 -0.65 -0.98 1.79; C6 -1.31 -1.96 2.68; H7 -1.82 -2.74 2.09; H8 -2.06 -1.47 3.32; H9 -0.57 -2.46 3.33; Al(s) -1.77 -0.23 0.17; Al(s) 0.47 -1.73 0.17"}, "run_times": ["a search for a fragment's poses with the learned potential PET-MAD (93 atoms): 432 s on 16 vCPUs (AMD EPYC).", "relaxations with a learned potential, and not DFT (93 atoms): 6 s on one shared H100.", "rev-vdW-DF2 relaxation of a slab, 5 runs (84 to 93 atoms): 28 to 266 s each on 16 vCPUs (AMD EPYC).", "rev-vdW-DF2 single point on a slab, with a search for lower electronic states, 3 runs (84 to 93 atoms): 19 to 361 s each on 16 vCPUs (AMD EPYC).", "r²SCAN+rVV10 single point on a slab, with a search for lower electronic states, 2 runs (84 to 93 atoms): 89 to 221 s each on 16 vCPUs (AMD EPYC).", "optB88-vdW single point on a slab, with a search for lower electronic states, 2 runs (84 to 93 atoms): 42 to 55 s each on 16 vCPUs (AMD EPYC).", "RPBE single point on a slab, with a search for lower electronic states, 2 runs (84 to 93 atoms): 21 to 55 s each on 16 vCPUs (AMD EPYC).", "rev-vdW-DF2 force constants of an adsorbate by finite differences in the DFT code, 2 runs (93 atoms): 375 to 497 s each on 16 vCPUs (AMD EPYC)."]}